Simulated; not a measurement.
{"formula": "CH4N6", "space_group": "P2_1/c", "property": "effective masses", "method": {"name": "r²SCAN+rVV10 without spin–orbit coupling or phonons, as the bare bands' conductivity masses, averaged over each edge's carriers at 300 K", "program": "The DFT code and BoltzTraP2 26.3.1"}, "notes": ["A carrier's mass is the harmonic mean over directions.", "The distance to the next band is the least at one k-point, among the states within 0.1 eV of the edge.", "Values are capped at 50 mₑ. A heavier mass is only rough, and the interpolation's noise can make it far too light.", "Coordinates of k are in the reciprocal axes of the conventional cell.", "The remaining notes are on the crystal's structure and ground state.", "In a crystal of molecules, the gap in r²SCAN+rVV10 was typically 35 to 45% narrower than by G₀W₀ in our tests."], "structure": {"cell": {"a": 6.437, "b": 6.007, "c": 10.6, "beta": 106.33}, "sites": [["C", "4e", 0.2042, 0.1457, 0.4344], ["H", "4e", 0.077, 0.5661, 0.7828], ["H", "4e", 0.2, 0.6933, 0.933], ["H", "4e", 0.2852, 0.0446, 0.7318], ["H", "4e", 0.5185, 0.02, 0.6971], ["N", "4e", 0.1617, 0.1534, 0.8793], ["N", "4e", 0.1786, 0.5531, 0.8757], ["N", "4e", 0.2248, 0.0049, 0.9795], ["N", "4e", 0.2915, 0.1767, 0.5646], ["N", "4e", 0.3029, 0.1009, 0.0902], ["N", "4e", 0.3547, 0.0115, 0.658]], "relaxed_in": "r²SCAN+rVV10", "starting_structure": "a measured one from the Crystallography Open Database"}, "values": {"electron_mass_mₑ": 9.6, "electron_masses_by_direction_mₑ": {"along b": 6.8, "at 12° from [10−1]": 7.6, "at 16° from [101]": 27}, "electron_density_of_states_mass_mₑ": 9.9, "effective_density_of_conduction_states_at_300_K_per_cm3": 7.8e+20, "conduction_bottom_at": "near k = (0.28, 0, −0.33)", "distance_to_the_next_conduction_band_eV": 0.0, "hole_mass_mₑ": 13, "hole_masses_by_direction_mₑ": {"along b": 8.3, "along a": 11, "normal to the ab plane": "over 50"}, "hole_density_of_states_mass_mₑ": 18, "effective_density_of_valence_states_at_300_K_per_cm3": 1.9e+21, "valence_top_at": "zone-boundary point k = (0.5, 0.5, −0.5)", "distance_to_the_next_valence_band_eV": 0.0}, "ground_state": {"method": "r²SCAN+rVV10", "program": "dft", "energy_above_hull_meV_per_atom": 275, "magnetic_order": "none"}, "notes_on_the_results": {"notes": ["Holes, whose edge lies at the zone-boundary point k = (0.5, 0.5, −0.5): 8.30 mₑ along b, 10.6 along a and 84 normal to the ab plane, with a harmonic mean of 13.2. Their density-of-states mass, with all bands and valleys, is 17.9 mₑ. Two bands meet at the edge, to within 5 meV.", "The remaining notes are on the crystal's structure and ground state.", "Its volume ends 7% smaller than in the measured structure from which it began. The calculation leaves out thermal and zero-point expansion."], "on_the_method": {"known_error": "We have no test on crystals of molecules or on bands as narrow as its electrons' and holes', whose masses depend strongly on the functional, and whose real carriers often hop as small polarons."}}, "run_times": {"this_property": ["r²SCAN+rVV10 single point with band energies, 6 runs (44 atoms, 24 k-points): from 5 s (bands at 2 k-points) to 34 s (bands at 320 k-points) on 16 vCPUs (AMD EPYC), summing to 2.1 min.", "BoltzTraP2, band interpolation and Boltzmann transport (44 atoms, 8 bands, 487 irreducible k-points): 4 s on 4 vCPUs (AMD EPYC).", "Together these used 34 vCPU-minutes."]}}